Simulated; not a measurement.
{"material": "amorphous Ta₅₄Si₁₀Te₃₆ oxide", "nominal_atomic_percent": {"O": 69.42, "Si": 3.06, "Ta": 16.51, "Te": 11.01}, "how_its_cells_were_made": "The learned potential PET-MAD-S 1.6 cooled 6 melts of about 99 atoms (starting temperature 4100 to 4500 K) at 90 to 98 K/ps, with its pressure corrected to DFT's, to 45% of their starting temperature, and then to 300 K in a few ps. VASP, in r²SCAN+rVV10 without spin, then relaxed each glass's atoms and volume at 0 K. Springs kept the hot anions from pairing. So fast a quench leaves more disorder than a real glass has, and the composition may really crystallise or unmix.", "cell": "Number 5 of 6. One cell's values scatter about the glass's.", "atoms_in_the_cell": {"O": 71, "Si": 3, "Ta": 18, "Te": 10}, "structure": {"method": "A learned potential's quench, last relaxed in r²SCAN+rVV10 by our DFT code.", "cubic_cell_side_angstrom": 11.341, "positions_angstrom": {"O": [[3.83, 7.38, 8.38], [0.49, 1.67, 9.97], [2.84, 1.94, 0.91], [11.19, 6.32, 5.17], [6.16, 5.66, 7.28], [9.55, 4.6, 3.65], [10.24, 11.08, 5.75], [4.21, 10.23, 4.31], [10.63, 3.96, 10.88], [5.77, 6.68, 9.78], [9.68, 2.44, 2.42], [8.21, 7.32, 1.52], [4.25, 7.58, 2.71], [4.37, 3.4, 3.09], [5.59, 9.58, 8.54], [5.25, 2.91, 0.44], [9.62, 0.21, 8.52], [3.32, 9.75, 9.71], [2.34, 3.95, 4.83], [7.72, 8.81, 3.52], [9.14, 2.95, 7.63], [8.41, 8.85, 6.35], [7.6, 4.13, 5.79], [8.97, 11.27, 3.41], [11.13, 8.62, 7.09], [7.64, 0.81, 6.73], [1.22, 6.07, 0.9], [5.67, 8.11, 4.85], [9.24, 6.6, 7.33], [3.09, 1.93, 9.39], [10.87, 10.23, 2.09], [4.16, 6.03, 4.92], [8.5, 6.67, 4.77], [2.58, 1.18, 6.87], [9.21, 9.0, 8.97], [6.63, 1.48, 4.35], [8.3, 9.96, 1.12], [8.46, 6.65, 10.06], [1.93, 6.29, 3.3], [4.69, 11.27, 0.2], [0.49, 4.0, 2.45], [4.73, 3.1, 5.62], [1.0, 3.75, 8.41], [4.41, 4.37, 9.63], [10.57, 8.01, 1.09], [1.99, 4.08, 10.92], [1.41, 10.41, 4.66], [1.65, 11.01, 0.42], [3.23, 9.99, 6.96], [11.33, 1.9, 6.87], [0.23, 1.18, 3.55], [9.21, 2.1, 4.91], [10.29, 8.79, 4.1], [6.71, 5.23, 0.63], [9.35, 1.57, 10.95], [3.23, 5.05, 7.17], [0.91, 11.09, 8.35], [7.14, 0.98, 1.54], [7.58, 11.19, 10.35], [4.05, 5.28, 1.32], [6.38, 2.93, 7.79], [3.09, 1.45, 4.3], [10.39, 10.52, 10.64], [4.97, 0.41, 6.37], [1.88, 8.59, 1.47], [5.86, 10.12, 2.36], [6.16, 5.85, 3.35], [3.56, 7.5, 11.17], [6.18, 8.75, 11.19], [7.18, 3.58, 2.85], [0.64, 8.7, 10.0]], "Si": [[9.16, 0.14, 10.12], [3.64, 2.97, 4.45], [5.07, 6.94, 3.93]], "Ta": [[10.96, 10.8, 4.03], [7.21, 6.9, 11.29], [6.08, 1.83, 6.15], [1.3, 1.65, 8.14], [4.65, 5.68, 8.31], [11.05, 9.66, 8.69], [3.01, 11.15, 5.37], [8.08, 1.54, 3.07], [2.96, 6.88, 1.47], [6.59, 10.7, 0.64], [9.15, 8.83, 2.3], [5.59, 4.15, 1.79], [9.46, 1.21, 6.75], [0.45, 9.34, 0.53], [4.65, 8.35, 9.84], [7.85, 5.07, 4.18], [3.58, 3.04, 10.74], [10.05, 7.62, 5.73]], "Te": [[10.8, 2.98, 3.96], [4.16, 10.86, 8.35], [7.75, 4.24, 7.76], [3.17, 0.16, 1.38], [2.42, 5.71, 5.55], [0.22, 5.87, 2.53], [6.25, 9.84, 4.24], [0.65, 4.86, 9.84], [11.05, 2.16, 0.22], [8.01, 7.96, 7.96]]}}, "density": {"method": "The volume that VASP's r²SCAN+rVV10 gave after the learned potential's quench.", "known_error": "It was 4% from the measured density (root mean square) in 45 oxide glasses and dense films.", "g_per_cm3": 6.55}, "thermal_conductivity": {"method": "Calculated by the harmonic theory of Allen and Feldman, in r²SCAN+rVV10 without spin, by our plane-wave PAW DFT code. That relaxed the cell's atoms again at its volume, to 0.003 eV/Å, and found its force constants by perturbation theory, at 500 eV and Γ. They were interpolated to 4×4×4 wavevectors, with the long-ranged forces of the Born charges. A mode's diffusivity sums its couplings to the others by the heat flux, and we gave that sum's delta function a Gaussian's standard deviation of 1.1 meV, which is four spacings of the lower half of the modes. The modes have Bose–Einstein statistics, and the structure is frozen at every temperature. Anharmonicity, the long free paths of sound waves, any electrons' heat and a film's interfaces are left out.", "known_error": "It usually reads low, and it failed its check on films. For about 55 bulk oxide glasses at room temperature, it gave a median 0.8 of the measured value, and 0.65 to 1.1 for eight in ten. About a quarter of those were measured as diffusivities, which we multiplied by our own heat capacities. For 19 oxide and nitride films the median was 0.8 too, but that range was 0.5 to 1.6, and it predicted the changes between one laboratory's films no better than assuming none. In–Zn and In–Ga–Zn oxides read 0.45 to 0.75, and no oxide of Hf or Zr could be checked. Other temperatures are nearly unchecked, and the cold values can be much lower still, as Si₃N₄'s was at 100 K.", "at_300_k_w_per_m_k": 0.567, "along_x_y_and_z_at_300_k_w_per_m_k": [0.589, 0.556, 0.555], "by_temperature_w_per_m_k": {"100 K": 0.291, "150 K": 0.393, "200 K": 0.468, "250 K": 0.525, "300 K": 0.567, "400 K": 0.623, "500 K": 0.656, "600 K": 0.677}}, "dielectric_response": {"method": "Perturbation theory in r²SCAN+rVV10 by our DFT code, on a shifted 2×2×2 mesh, with the ions' part from the harmonic modes at Γ. One soft mode can dominate that part in a cell.", "known_error": "These weren't themselves checked against measurements. In 356 oxide cells both constants were a median 2% above those of a method in VASP, whose static constant erred by about 25% against measured oxides. That one was 1.6 to 1.8 times too high for five of nine films with much La or Zr, and only 0.4 to 0.6 of the four highest measured constants, those of Nb₂O₅, SrTa₂O₆, LaLuO₃ and a bismuth borate.", "electronic_dielectric_constant": 4.19, "static_dielectric_constant": 20.7, "mean_born_charges_e": {"O": -2.36, "Si": 3.87, "Ta": 6.3, "Te": 4.27}}, "run_times": ["r²SCAN+rVV10 relaxation, perturbation theory with a field and Allen–Feldman sums in our DFT code (102 atoms): 617 s on 16 vCPUs (AMD EPYC)."]}